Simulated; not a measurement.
{"formula": "CsSn", "space_group": "I4_1/acd", "property": "electric field gradients and quadrupole couplings", "method": {"name": "r²SCAN", "program": "dft", "known_error": "In our tests on 74 crystals, 83 quadrupole couplings of various elements lay typically 10% from the measured ones, and within 25% four times in five, though small ones can be far off."}, "notes": ["The gradients are for atoms at rest. Vzz is the tensor's principal value of largest size. A coupling is the size of eQVzz/h, for the isotope's tabulated quadrupole moment Q (Stone, IAEA, INDC(NDS)-0833, 2021). A site's number counts its element's sites in the structure's order.", "Spin–orbit coupling is left out, which can move the gradients at and beside Sn. In our tests it moved some heavy elements' by next to nothing, and Bi's in Bi₂Se₃ by over half."], "structure": {"origin_choice": 2, "cell": {"a": 12.257, "c": 20.059}, "sites": [["Cs", "16e", 0.1425, 0, 0.25], ["Cs", "16f", 0.1197, 0.3697, 0.125], ["Sn", "32g", 0.0623, 0.1466, 0.427]], "relaxed_in": "r²SCAN", "starting_structure": "a measured one from the Crystallography Open Database"}, "values": {"sites": {"Cs1": {"Vzz_1e21_V_per_m2": -7.68, "asymmetry": 0.63, "isotope": "133Cs", "quadrupole_coupling_size_MHz": 0.637, "highest_NQR_line_MHz": 0.131}, "Cs2": {"Vzz_1e21_V_per_m2": 9.69, "asymmetry": 0.39, "Vzz_axis": "at right angles to c", "isotope": "133Cs", "quadrupole_coupling_size_MHz": 0.803, "highest_NQR_line_MHz": 0.169}, "Sn": {"Vzz_1e21_V_per_m2": -3.92, "asymmetry": 0.56}}}, "ground_state": {"method": "r²SCAN", "program": "dft", "energy_above_hull_meV_per_atom": 0, "magnetic_order": "none"}, "notes_on_the_results": {"notes": ["The remaining notes are on the crystal's structure and ground state.", "At its size, the gap in r²SCAN is typically 20 to 40% too narrow, by our tests, and can be under half the real one."]}, "run_times": {"this_property": ["r²SCAN single point with electric field gradients (32 atoms, 3×3×3 k-mesh): 29 s on 16 vCPUs (Intel Xeon)."]}}